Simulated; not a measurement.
{"formula": "BaCaAgZn", "space_group": "F-43m", "property": "relaxed structure and formation energy", "method": {"name": "r²SCAN", "program": "dft", "known_error": "On alloys and other crystals with few anions or none in our tests, it missed measured formation enthalpies by 0.05 eV per atom and volumes by 1.5% on average. Its competing phases and elements may have used any of our builds. Put on one zero, their energies agreed within 0.13 meV per atom in nine of ten, but about one magnetic run in fifty ended in another state."}, "notes": ["A learned potential took the relaxation's first steps, and DFT finished it. No distortion of lower symmetry was looked for, except any that an order of spins or orbitals brings, so the crystal may be unstable against one.", "The hull is built from a list of measured and predicted phases of these elements, in the same method. Most of those were relaxed by a learned potential and then loosely by DFT, which in a few left the potential's cell as it was.", "In our tests the cohesive energies of 22 transition metals missed by 0.4 eV per atom on average, and a compound carries its elements' errors in proportion.", "The states at the Fermi level are averaged over about 0.1 eV.", "The formation energy is relative to bcc Ba, fcc Ca, fcc Ag and hcp Zn.", "Our list of phases has no other structure of this formula, so none was compared."], "values": {"formation_energy_eV_per_atom": -0.166, "energy_above_hull_meV_per_atom": 101, "cohesive_energy_eV_per_atom": 2.28, "band_gap_eV": 0.0, "states_at_fermi_level_per_eV_per_atom": 0.85, "unenhanced_sommerfeld_coefficient_mJ_per_K2_per_mol_of_atoms": 2.01, "density_g_per_cm3": 4.91, "volume_Å3_per_atom": 29.63, "magnetic_order": "none", "dimensions_of_bonding": 3, "is_polar": false, "nearest_neighbours_Å": {"Ba–Ag": 3.38, "Ba–Zn": 3.38, "Ca–Ag": 3.38}, "neighbours": {"Ba": "4 Ag at 3.38 Å, 4 Zn at 3.38 Å and 6 Ca at 3.90 Å", "Ca": "4 Ag at 3.38 Å, 4 Zn at 3.38 Å and 6 Ba at 3.90 Å", "Ag": "4 Ba at 3.38 Å and 4 Ca at 3.38 Å", "Zn": "4 Ba at 3.38 Å and 4 Ca at 3.38 Å"}, "shortest_distances_of_other_pairs_Å": {"Ag–Zn": 3.9}, "lowest_mixture_of_other_formulas": [{"formula": "Ba2Ca3Ag4", "space_group": "P2_1/c", "share_of_atoms": 0.45, "formation_energy_eV_per_atom": -0.272, "structure_is_from": "Alexandria"}, {"formula": "CaZn2", "space_group": "Imma", "share_of_atoms": 0.3, "formation_energy_eV_per_atom": -0.318, "structure_is_from": "the Materials Project"}, {"formula": "Ba2Zn", "space_group": "I4/mmm", "share_of_atoms": 0.15, "formation_energy_eV_per_atom": -0.149, "structure_is_from": "the Materials Project"}, {"formula": "BaAg", "space_group": "Pnma", "share_of_atoms": 0.1, "formation_energy_eV_per_atom": -0.267, "structure_is_from": "the Materials Project"}], "energy_above_that_mixture_meV_per_atom": 101}, "structure": {"cell": {"a": 7.797}, "sites": [["Ba", "4a", 0, 0, 0], ["Ca", "4b", 0.5, 0.5, 0.5], ["Ag", "4c", 0.25, 0.25, 0.25], ["Zn", "4d", 0.75, 0.75, 0.75]], "relaxed_in": "r²SCAN", "before_relaxation": {"source": "a calculated one from the Alexandria database", "space_group": "F-43m", "cell": {"a": 7.846}, "sites": [["Ba", "4a", 0, 0, 0], ["Ca", "4b", 0.5, 0.5, 0.5], ["Ag", "4c", 0.25, 0.25, 0.25], ["Zn", "4d", 0.75, 0.75, 0.75]]}}, "notes_on_the_results": {"notes": ["No lower state came from starting with parallel or opposed spins."]}, "run_times": {"relaxation_and_ground_state": ["The learned potential PET-MAD, first guess at the structure, which DFT may not use (4 atoms): 10 s on 4 vCPUs (AMD EPYC).", "r²SCAN single point, 9 runs: from 7 s (4 atoms, 7×7×7 k-mesh, light settings) to 46 s (8 atoms, 256 k-points, spin-polarised, light settings) on 4 vCPUs (Intel Xeon), summing to 2.5 min.", "r²SCAN relaxation, 2 runs (4 atoms): 10 s (7×7×7 k-mesh, 2 steps) and 25 s (12×12×12 k-mesh, 4 steps) on 4 vCPUs (Intel Xeon).", "r²SCAN single point with band energies (4 atoms, 7×7×7 k-mesh, bands at 72 k-points): 16 s on 4 vCPUs (Intel Xeon).", "Together these used 14 vCPU-minutes."]}}